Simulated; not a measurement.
{"formula": "CeNpS3", "space_group": "Pnma", "property": "Mössbauer parameters", "of": {"nucleus": "237Np"}, "method": {"name": "r²SCAN", "program": "dft", "known_error": "In our tests its isomer shifts missed 6 measured ones by 6 mm/s on average, of a range of 92."}, "notes": ["The parameters are for atoms at rest. They are calculated with harder PAW data than usual. Velocities are for the γ ray of 59.54 keV. The coupling is eQVzz, for the ground level's tabulated quadrupole moment Q of +3886 mb (Stone, IAEA, INDC(NDS)-0833, 2021).", "The isomer shift is against NpAl₂, from the density at the nucleus by a straight line that is fitted to the measured shifts of 6 sites. So few sites, of which only one is in a metal, make the known error itself unsure. The one of Np(VI) was missed by 16 mm/s when it was left out of the fit. We haven't compared this nucleus's calculated couplings with measured ones.", "Spin–orbit coupling is left out, which can move the gradients at and beside Ce and Np. In our tests it moved some heavy elements' by next to nothing, and Bi's in Bi₂Se₃ by over half.", "The gradients are those of the magnetic state, whose order, uneven filling of the orbitals or slight distortion can give a site a gradient or an asymmetry that the structure's symmetry forbids.", "The remaining notes are on the crystal's structure and ground state.", "r²SCAN leaves the 4f electron of trivalent Ce at the Fermi level, which can make an insulator a metal. A partly filled 4f shell has several states in r²SCAN, and a calculation can end in one that is up to 0.1 eV per atom above the lowest.", "A partly filled 5f shell has several states in r²SCAN, and a calculation can end in one that is up to 0.1 eV per atom above the lowest, with another gap and another ranking of the magnetic orders.", "The ground state's moments on neptunium are the spins alone, without the orbital moments that spin–orbit coupling brings. The real moments on neptunium, and their order, may be quite different, or they may vanish.", "r²SCAN puts the filled 5f levels of neptunium too high and the empty ones too low, so the real gap may be much wider than r²SCAN's.", "r²SCAN can choose the wrong magnetic order, or give one to a crystal that really has none."], "caution": "The crystal's structure or ground state is in some doubt; see the notes after the results.", "structure": {"cell": {"a": 7.534, "b": 4.078, "c": 15.5}, "sites": [["Ce", "4c", 0.1388, 0.25, 0.2051], ["Np", "4c", 0.2644, 0.25, 0.9569], ["S", "4c", 0.0111, 0.25, 0.3932], ["S", "4c", 0.1499, 0.25, 0.7815], ["S", "4c", 0.3743, 0.25, 0.5651]], "relaxed_in": "r²SCAN", "starting_structure": "a calculated one from the Alexandria database"}, "values": {"sites": {"Np": {"isomer_shift_mm_per_s": 23, "quadrupole_coupling_mm_per_s": null}}}, "ground_state": {"method": "r²SCAN", "program": "dft", "energy_above_hull_meV_per_atom": 5, "magnetic_order": "antiferromagnetic", "kind_of_order_is_decided_in_this_method": false}, "notes_on_the_results": {"notes": ["At Np the calculation gives a quadrupole coupling eQVzz of −18.18 mm/s, from Vzz = −9.29 at 49° to its shortest bond (to S) and η = 0.56, with Vzz in 10²¹ V/m².", "No quadrupole coupling is given as a value, since the f shell may be partly filled, and this calculation can't be relied on for which of its orbitals are filled.", "No hyperfine field is given, since at Np it usually comes mostly from the 5f electrons' orbital moment, which needs spin–orbit coupling.", "The remaining notes are on the crystal's structure and ground state.", "The magnetic order is undecided, since the lowest states are too close to rank with confidence.", "In its magnetic order, a distortion shifts atoms by up to 0.01 Å, which is averaged out in the structure that is given."]}, "run_times": {"this_property": ["r²SCAN single point with electric field gradients, with its SCF unconverged, 2 runs (40 atoms, 48 k-points, spin-polarised, 800 eV cutoff): 6.3 to 26 min each on 32 vCPUs.", "r²SCAN single point with electric field gradients (40 atoms, 48 k-points, spin-polarised, 800 eV cutoff): 2.5 h on 32 vCPUs (Intel Xeon).", "Together these used 96 vCPU-hours."]}}